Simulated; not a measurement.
{"formula": "AgTeSe", "space_group": "P1", "property": "Bader charges", "method": {"name": "r²SCAN+rVV10, with Bader's analysis of the density", "program": "our DFT code", "known_error": "In our tests on over 100 crystals, our DFT code's and VASP's mean charges of an element differed by 0.01 e in the median, and by about 0.3 e at most, in perchlorates, where our DFT code's match a calculation with all the electrons."}, "notes": ["Sites are numbered by element in the order of the structure's list, and are given only where an element's atoms differ by 0.05 e or more.", "A Bader charge is not an oxidation state: in a salt it's usually smaller, and in an alloy it also counts how the atoms share the space.", "Our own script averages the atoms' charges, and gives any maximum of the density on a bond between two like atoms of a non-metal or metalloid to those atoms.", "The values leave out spin–orbit coupling.", "The remaining notes are on the crystal's structure and ground state.", "r²SCAN+rVV10 puts Cu's and Ag's filled d levels too high, so such a compound's gap is typically 0.6 to 1.1 eV too narrow, and can close."], "caution": "The crystal's structure or ground state is in some doubt; see the notes after the results.", "structure": {"cell": {"a": 6.091, "b": 5.914, "c": 6.514, "alpha": 105.29, "beta": 100.85, "gamma": 120.59}, "sites": [["Ag", "1a", 0, 0, 0], ["Ag", "1a", 0.4094, 0.6968, 0.2391], ["Te", "1a", 0.6636, 0.137, 0.8215], ["Te", "1a", 0.934, 0.4844, 0.3109], ["Se", "1a", 0.2255, 0.7601, 0.8561], ["Se", "1a", 0.9228, 0.924, 0.3716]], "relaxed_in": "r²SCAN+rVV10", "starting_structure": "a calculated one from the Alexandria database"}, "values": {"mean_charges_e": {"Ag": 0.24, "Te": 0.24, "Se": -0.48}, "charges_of_unlike_sites_e": {"Te1": 0.17, "Te2": 0.31}, "mean_basin_volumes_Å3": {"Ag": 25.1, "Te": 33.0, "Se": 30.4}}, "ground_state": {"method": "r²SCAN+rVV10", "program": "our DFT code", "energy_above_hull_meV_per_atom": 110, "magnetic_order": "none"}, "notes_on_the_results": {"notes": ["The remaining notes are on the crystal's structure and ground state.", "The crystal's relaxation moved far from the starting structure.", "Another structure of this formula, one from Alexandria in space group R3m, lies 62 meV per atom below the crystal."]}, "run_times": {"this_property": ["Our DFT code, r²SCAN+rVV10 single point with Bader charges (6 atoms, 252 k-points): 26 s on 16 vCPUs (Intel Xeon)."]}}